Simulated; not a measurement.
{"material": "amorphous SiO₂/largely crystalline HfO₂ with an oxide layer of 75% Al and 25% W", "family": "dipole layers between amorphous silica and largely crystalline hafnia", "design": {"dopant": "W", "codopant": "Al", "share": 75}, "added_cations_1e14_per_cm2": {"Al": 5.44, "W": 1.81}, "method": "Learned potentials made this structure. NEP89 quenched the two films, and PET-MAD relaxed them, and then, with every mass set to 25 u, melted the middle of the stack at 5000 K, held it at 3200 K for 4.5 ps, cooled it to 1400 K in 9 ps and then to 100 K, and relaxed it. r²SCAN at 500 eV (PAW, Γ point, dipole correction) then relaxed it for up to 12 steps, towards 0.12 eV/Å. Atoms tagged 0 stayed where the potentials put them, and those tagged 2 moved as one body. The undoped stacks' and crystalline oxides' values were calculated beforehand in the DFT code, with the same PAW files. A threshold shift is the vacuum step of a blank, which is the same stack with a layer of HfO₂, less this stack's.", "check_against_measurements": "This method missed its check: for six elements, differences between mean shifts were 0.32 V off, where 0.25 was allowed and predicting no change gives 0.44. That supports a large change's direction, and not its size. The other quantities are unchecked. Measured with Al alone, in other stacks: +40 mV for each 10¹⁴/cm² (Suarez-Segovia et al., IEEE Electron Device Letters), and +0.12 V for 0.56 nm of its oxide (Zheng et al., IEEE Transactions on Electron Devices, 2022). No measured shift was compared for W.", "limits": "There is no silicon channel, gate metal or fixed charge, and the layer was put at the interface by hand. The potentials have no explicit long-range electrostatics. PET-MAD's energies favour large dipoles more than r²SCAN's do, so it probably exaggerates differences between layers. The slab's free faces can set its gap. The melt's height is fixed by an assumed volume for each oxide, which the added thickness mostly repeats.", "note": "This is one small glass. Its step scatters from glass to glass by 0.6 to 1.2 V, depending on the layer, so only the mean of many is a prediction. A state's shares are as the DFT code divides it among the atoms, and another division would give other shares.", "zero_of_the_shifts": "The blank only adds HfO₂ to HfO₂, which should shift nothing, yet its vacuum step lies 0.26 ± 0.05 V from that of the stack with no layer, for an unknown cause. So the zero of these shifts is unsure by about that much, and those from the blank were mostly more negative than the measured ones.", "threshold_shift_of_all_cells_V": {"mean": 0.065, "standard_error": 0.077, "cells": 125, "mean_from_the_stack_with_no_layer": 0.329}, "r2SCAN": {"vacuum_step_hafnia_less_silica_eV": -1.583, "slab_gap_eV": 3.349, "highest_filled_state_shares": {"O": 0.95, "Si": 0.0, "Hf": 0.03, "Al": 0.01, "W": 0.0}, "lowest_empty_state_shares": {"O": 0.37, "Si": 0.0, "Hf": 0.04, "Al": 0.03, "W": 0.56}, "threshold_shift_V": -0.323, "largest_force_left_eV_per_angstrom": 0.072, "dopants": {"Al": {"effective_coordination_number": 4.05, "oxygen_bond_angstrom": 1.788, "share_of_its_oxygens_on_Si": 0.4, "share_of_its_oxygens_on_Hf": 0.5}, "W": {"effective_coordination_number": 4.06, "oxygen_bond_angstrom": 1.822, "share_of_its_oxygens_on_Si": 0.22, "share_of_its_oxygens_on_Hf": 0.33}}, "Si_O_Si_bridges": 43, "oxygens_on_one_Si": 10, "O_O_bonds": 0}, "structure_from_the_learned_potentials": {"cell_angstrom": [10.5, 10.5, 29.0], "elements": "O O O O O Si O Si O O O O Si O Si O Si O Si O O O O Si O Si Si Si O Si O O O Si O Si Si O Si Si O O Si O O Si O Si O O O O O O O Si Si O O O O Si O O O O O O Si O O Si O Hf O O O O Hf Hf O O Hf O O Hf O O Hf O Hf O O O O O Hf O Hf O O O O O O O Hf O O O Hf Hf Hf O O Hf O Hf Hf O O O Hf Hf Hf O O O O O O Hf Hf Hf O O Hf O O O O O O Hf O Al O W O O W Al O O O O O Al O O O O Al O Al Al O", "tags": "00010111010101100110000000010110111000000010110111001100010111111011110112222121121122112121222212112222122121122112121222111122211211121111121211111111111111111111111", "positions_angstrom": [[1.98, 3.914, 7.883], [7.871, 2.614, 8.001], [5.545, 5.747, 6.505], [5.116, 8.169, 10.254], [4.013, 0.08, 5.925], [1.902, 3.808, 10.974], [3.848, 8.402, 12.622], [10.418, 7.252, 12.339], [9.98, 6.447, 5.123], [7.399, 5.134, 12.169], [4.756, 4.007, 8.273], [5.386, 10.462, 13.664], [0.583, 4.335, 8.613], [7.283, 9.696, 9.738], [6.752, 9.794, 13.194], [0.914, 9.46, 8.863], [7.845, 2.907, 6.386], [9.293, 7.95, 13.214], [2.739, 1.153, 9.74], [8.814, 4.104, 5.865], [8.344, 1.584, 5.551], [6.611, 7.559, 8.182], [1.002, 4.284, 5.469], [5.262, 9.753, 6.541], [1.362, 9.98, 6.349], [8.335, 0.04, 6.073], [10.143, 5.045, 5.964], [0.817, 9.555, 10.479], [5.351, 8.254, 5.918], [5.84, 4.718, 12.07], [4.219, 1.86, 9.897], [2.798, 0.661, 8.177], [8.968, 0.177, 16.709], [8.273, 0.114, 10.701], [3.39, 4.286, 10.584], [9.176, 7.733, 5.762], [5.084, 4.227, 6.703], [10.095, 8.07, 7.058], [2.203, 3.553, 6.295], [0.196, 9.522, 7.414], [6.27, 3.27, 6.135], [4.989, 9.603, 8.128], [1.849, 6.183, 14.704], [9.394, 0.018, 7.328], [8.326, 1.666, 10.277], [4.547, 3.464, 9.793], [2.123, 1.965, 5.99], [5.069, 7.767, 11.807], [9.826, 10.158, 10.747], [5.82, 3.832, 10.707], [6.756, 10.362, 6.412], [8.835, 9.25, 5.144], [5.91, 10.355, 16.874], [7.677, 0.143, 12.208], [10.26, 2.956, 8.785], [2.582, 0.539, 6.577], [6.294, 7.138, 6.635], [2.2, 10.424, 10.701], [7.734, 7.048, 5.954], [5.231, 3.956, 13.337], [8.437, 4.343, 9.881], [8.753, 4.893, 11.356], [5.058, 6.162, 12.034], [0.854, 8.23, 11.421], [1.749, 2.322, 10.321], [10.331, 5.324, 7.566], [0.945, 4.826, 10.106], [9.631, 6.236, 11.342], [8.737, 2.859, 9.3], [5.116, 4.971, 15.903], [3.7, 4.014, 5.887], [6.049, 8.8, 9.103], [9.102, 4.956, 14.295], [1.854, 7.429, 22.349], [5.352, 0.746, 23.877], [0.104, 1.06, 22.05], [5.351, 3.553, 23.815], [1.119, 4.785, 15.373], [8.855, 2.179, 22.344], [7.174, 3.84, 19.65], [8.366, 7.345, 16.038], [1.852, 0.746, 23.872], [3.696, 3.203, 19.631], [4.585, 7.92, 15.27], [5.355, 8.806, 23.823], [5.355, 7.43, 22.353], [3.093, 9.931, 15.3], [7.702, 10.431, 19.045], [3.605, 10.095, 23.448], [1.902, 7.974, 20.157], [0.106, 10.097, 23.446], [5.26, 4.676, 19.691], [3.603, 1.061, 22.057], [8.854, 5.994, 23.874], [5.349, 5.993, 23.876], [7.108, 8.838, 21.872], [5.948, 0.964, 18.529], [0.104, 6.313, 22.054], [0.042, 3.852, 19.766], [3.36, 4.298, 18.038], [1.852, 5.993, 23.87], [3.603, 6.313, 22.054], [1.85, 3.554, 23.809], [7.103, 6.314, 22.061], [1.812, 2.767, 20.19], [3.597, 3.583, 21.859], [0.101, 4.842, 23.439], [0.063, 0.154, 19.244], [0.103, 8.834, 21.868], [8.929, 2.484, 20.182], [8.871, 6.518, 18.109], [3.6, 4.843, 23.44], [5.352, 2.179, 22.348], [3.089, 9.634, 17.743], [3.964, 1.609, 18.201], [7.105, 10.096, 23.452], [5.478, 2.241, 20.204], [1.852, 2.178, 22.341], [9.256, 1.278, 18.298], [1.857, 8.804, 23.818], [8.852, 3.555, 23.813], [0.099, 3.584, 21.856], [7.619, 9.305, 16.605], [0.107, 8.787, 19.687], [3.723, 8.59, 19.53], [10.207, 7.935, 18.002], [7.102, 3.587, 21.862], [7.104, 1.064, 22.063], [8.855, 8.806, 23.826], [1.881, 7.356, 15.789], [6.929, 5.208, 17.805], [7.102, 4.844, 23.445], [4.863, 5.551, 17.9], [6.935, 8.753, 19.846], [8.82, 7.815, 20.222], [8.858, 0.747, 23.874], [7.515, 4.921, 15.746], [0.637, 5.296, 18.534], [8.772, 5.07, 19.71], [5.314, 7.492, 20.211], [7.222, 7.874, 18.111], [3.612, 8.837, 21.867], [5.21, 9.969, 19.706], [8.855, 7.432, 22.354], [4.112, 2.075, 15.534], [4.195, 9.264, 14.088], [1.652, 1.431, 16.606], [10.5, 3.961, 13.707], [3.278, 5.786, 14.164], [1.585, 3.83, 12.565], [3.227, 0.853, 16.581], [3.211, 8.284, 16.458], [6.676, 6.32, 14.406], [6.912, 3.15, 15.373], [10.438, 2.909, 17.925], [10.346, 2.496, 14.532], [6.468, 8.336, 12.47], [4.885, 6.258, 14.595], [3.902, 7.308, 17.893], [7.314, 2.429, 18.208], [9.578, 3.682, 12.093], [0.848, 6.362, 13.386], [0.384, 4.425, 17.012], [7.484, 9.239, 14.557], [5.237, 3.313, 14.952], [8.028, 7.503, 14.295], [9.248, 4.994, 16.808]]}, "structure_after_r2SCAN": {"cell_angstrom": [10.5, 10.5, 29.0], "elements": "O O O O O Si O Si O O O O Si O Si O Si O Si O O O O Si O Si Si Si O Si O O O Si O Si Si O Si Si O O Si O O Si O Si O O O O O O O Si Si O O O O Si O O O O O O Si O O Si O Hf O O O O Hf Hf O O Hf O O Hf O O Hf O Hf O O O O O Hf O Hf O O O O O O O Hf O O O Hf Hf Hf O O Hf O Hf Hf O O O Hf Hf Hf O O O O O O Hf Hf Hf O O Hf O O O O O O Hf O Al O W O O W Al O O O O O Al O O O O Al O Al Al O", "tags": "00010111010101100110000000010110111000000010110111001100010111111011110112222121121122112121222212112222122121122112121222111122211211121111121211111111111111111111111", "positions_angstrom": [[1.98, 3.914, 7.883], [7.871, 2.614, 8.001], [5.545, 5.747, 6.505], [5.154, 8.23, 10.284], [4.013, 0.08, 5.925], [1.962, 3.857, 10.951], [3.944, 8.446, 12.694], [10.55, 7.299, 12.37], [9.98, 6.447, 5.123], [7.496, 5.126, 12.216], [4.756, 4.007, 8.273], [5.455, 10.575, 13.624], [0.583, 4.335, 8.613], [7.316, 9.71, 9.707], [6.814, 9.896, 13.163], [0.914, 9.46, 8.863], [7.845, 2.907, 6.386], [9.448, 8.056, 13.222], [2.765, 1.187, 9.73], [8.814, 4.104, 5.865], [8.344, 1.584, 5.551], [6.611, 7.559, 8.182], [1.002, 4.284, 5.469], [5.262, 9.753, 6.541], [1.362, 9.98, 6.349], [8.335, 0.04, 6.073], [10.143, 5.045, 5.964], [0.851, 9.58, 10.469], [5.351, 8.254, 5.918], [5.933, 4.752, 12.07], [4.25, 1.881, 9.901], [2.798, 0.661, 8.177], [9.164, 0.451, 16.761], [8.312, 0.13, 10.659], [3.446, 4.335, 10.568], [9.176, 7.733, 5.762], [5.084, 4.227, 6.703], [10.095, 8.07, 7.058], [2.203, 3.553, 6.295], [0.196, 9.522, 7.414], [6.27, 3.27, 6.135], [4.989, 9.603, 8.128], [2.061, 6.32, 14.721], [9.394, 0.018, 7.328], [8.356, 1.679, 10.254], [4.595, 3.485, 9.798], [2.123, 1.965, 5.99], [5.145, 7.822, 11.834], [9.853, 10.153, 10.744], [5.873, 3.864, 10.706], [6.756, 10.362, 6.412], [8.835, 9.25, 5.144], [6.147, 10.662, 16.913], [7.728, 0.219, 12.164], [10.26, 2.956, 8.785], [2.582, 0.539, 6.577], [6.294, 7.138, 6.635], [2.221, 10.462, 10.69], [7.734, 7.048, 5.954], [5.353, 3.997, 13.351], [8.514, 4.356, 9.942], [8.86, 4.878, 11.428], [5.197, 6.217, 12.023], [0.938, 8.246, 11.387], [1.79, 2.366, 10.322], [10.331, 5.324, 7.566], [0.97, 4.844, 10.094], [9.753, 6.215, 11.461], [8.742, 2.884, 9.296], [5.334, 5.123, 15.931], [3.7, 4.014, 5.887], [6.068, 8.816, 9.096], [9.3, 5.081, 14.322], [2.155, 7.81, 22.387], [5.653, 1.127, 23.915], [0.405, 1.44, 22.088], [5.652, 3.934, 23.853], [1.34, 4.915, 15.372], [9.156, 2.56, 22.382], [7.455, 4.171, 19.67], [8.603, 7.62, 16.047], [2.153, 1.127, 23.91], [3.966, 3.474, 19.666], [4.779, 8.086, 15.323], [5.657, 9.187, 23.861], [5.656, 7.811, 22.392], [3.286, 10.093, 15.38], [7.949, 10.833, 19.188], [3.906, 10.476, 23.486], [2.199, 8.274, 20.217], [0.407, 10.478, 23.484], [5.525, 4.973, 19.702], [3.905, 1.442, 22.095], [9.156, 6.375, 23.912], [5.65, 6.374, 23.915], [7.409, 9.219, 21.91], [6.213, 1.286, 18.571], [0.405, 6.694, 22.093], [0.322, 4.162, 19.788], [3.624, 4.525, 18.066], [2.154, 6.374, 23.908], [3.905, 6.694, 22.092], [2.151, 3.934, 23.848], [7.404, 6.695, 22.1], [2.09, 3.078, 20.239], [3.898, 3.964, 21.898], [0.402, 5.223, 23.477], [0.329, 0.432, 19.258], [0.405, 9.214, 21.907], [9.209, 2.82, 20.216], [9.125, 6.847, 18.068], [3.901, 5.224, 23.479], [5.654, 2.56, 22.386], [3.325, 9.85, 17.812], [4.192, 1.842, 18.265], [7.406, 10.477, 23.491], [5.776, 2.558, 20.236], [2.154, 2.559, 22.379], [9.504, 1.557, 18.347], [2.158, 9.185, 23.856], [9.154, 3.936, 23.851], [0.4, 3.965, 21.894], [7.817, 9.602, 16.554], [0.404, 9.072, 19.711], [4.025, 8.862, 19.576], [10.53, 8.2, 18.03], [7.403, 3.968, 21.9], [7.405, 1.445, 22.101], [9.157, 9.186, 23.864], [2.111, 7.491, 15.818], [7.175, 5.526, 17.807], [7.403, 5.225, 23.484], [5.108, 5.79, 17.91], [7.238, 9.097, 19.883], [9.11, 8.164, 20.256], [9.16, 1.128, 23.912], [7.756, 5.089, 15.778], [0.976, 5.538, 18.531], [9.058, 5.396, 19.684], [5.639, 7.817, 20.255], [7.52, 8.258, 18.121], [3.914, 9.218, 21.905], [5.48, 10.265, 19.708], [9.156, 7.813, 22.392], [4.34, 2.237, 15.591], [4.3, 9.379, 14.118], [1.887, 1.621, 16.676], [10.672, 4.048, 13.735], [3.5, 5.935, 14.192], [1.698, 3.93, 12.552], [3.465, 1.04, 16.656], [3.404, 8.477, 16.522], [6.878, 6.488, 14.466], [7.132, 3.321, 15.415], [10.676, 3.183, 17.95], [10.554, 2.596, 14.586], [6.541, 8.418, 12.488], [5.085, 6.431, 14.667], [4.16, 7.544, 17.953], [7.575, 2.768, 18.223], [9.679, 3.671, 12.176], [1.042, 6.493, 13.421], [0.636, 4.675, 17.03], [7.604, 9.419, 14.522], [5.456, 3.47, 14.988], [8.198, 7.696, 14.329], [9.513, 5.286, 16.82]]}, "run_times": ["melt and quench of 2 cells with the learned potential PET-MAD, 64 runs (167 atoms): 2,477 to 5,431 s each on 4 vCPUs (AMD EPYC, Intel Xeon).", "r²SCAN relaxation, 128 runs (167 atoms): 90 to 1,024 s each on 16 vCPUs (AMD EPYC, Intel Xeon).", "HSE06 single point, 4 runs (167 atoms): 403 to 511 s each on 16 vCPUs (AMD EPYC)."]}